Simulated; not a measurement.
{"material": "amorphous Si₇₇Zn₂₃ oxide", "family": "silicate glasses and oxynitrides", "design": {"base": "Si", "second": "Zn", "second_percent": 23, "third": null, "third_percent": 0, "fourth": null, "fourth_percent": 0, "nitrogen": 0}, "nominal_atomic_percent": {"O": 63.9, "Si": 27.8, "Zn": 8.3}, "method": "One cell of this glass, which learned potentials quenched from the melt and DFT then relaxed. One cell's values scatter about the glass's. Springs kept the hot anions from pairing. So fast a quench leaves more disorder than a real glass has, and the composition may really crystallise or unmix. VASP then calculated the cells in r²SCAN+rVV10 at one k-point, without spin. A learned potential proposes how the ions follow a strain or a field, and directions in which it slides are pinned. That can leave one cell's modulus a fifth too high. The moduli are Voigt's averages, an upper bound. Neighbours are counted within 1.32 times the cation's usual distance to its three nearest anions, and their means are over the cations. The mean bond length averages each kind of bond's median. The formation energy is from the elements' crystals and molecules, with no correction. The electrons' responses are plain r²SCAN's. The spectrum is of independent electrons on a finer mesh, with the empty bands raised by HSE06's shift. Tauc's line is fitted where α is 30,000 to 200,000 per cm, and no gap is given where it ends well below the cells' lowest transitions. The index is at 633 nm, from ε∞ in a finite field, with that spectrum's dispersion.", "check_against_measurements": {"summary": "Against measurements on dense films and bulk glasses of oxides and oxynitrides, this method's mean error, and its root-mean-square error in a change, were: density 1% low and 5% (45 cases); Young's modulus 18% low and 21% (29 cases); index 1% high and 3% (34 cases); dielectric constant κ 3% low and 37% (76 cases); Tauc gap 13% low and 23% (31 cases, and 1 with no value). Over amorphous materials of all sorts, they were 1% high and 2% for 50 bond lengths, and 1% high and 13% for 53 coordination numbers. No formation energy or thermal conductivity was compared.", "properties": {"density": {"bar": "met", "least_change_taken_as_resolved": "12%"}, "Young's modulus": {"bar": "missed, with an error in a change of 21% (23% among films), against a bar of 11% and 64% for predicting no change", "least_change_taken_as_resolved": "26%"}, "refractive index": {"bar": "missed, with an error in a change of 4.1% among films, against a bar of 3.5% and 19% for predicting no change", "least_change_taken_as_resolved": "7%"}, "dielectric constant κ": {"bar": "missed, with an error in a change of 37% (45% among films), against a bar of 15% and 90% for predicting no change", "least_change_taken_as_resolved": "45%"}, "Tauc gap": {"bar": "missed, with an error in a change of 23%, against a bar of 9% and 39% for predicting no change", "least_change_taken_as_resolved": "26%"}, "mean bond length": {"bar": "missed, with an error in a change of 2.7% among films, against a bar of 2% and 22% for predicting no change", "least_change_taken_as_resolved": "4%"}, "mean coordination number": {"bar": "missed, with an error in a change of 13% (15% among films), against a bar of 10% and 69% for predicting no change", "least_change_taken_as_resolved": "17%"}}}, "atoms_in_the_cell": {"O": 64, "Si": 28, "Zn": 8}, "density_g_per_cm3": 2.618, "youngs_modulus_gpa": 61.319, "mean_coordination": 3.944, "mean_bond_length_angstrom": 1.693, "formation_energy_ev_per_atom": -2.719, "static_dielectric_constant": 4.98, "refractive_index": 1.514, "tauc_gap_ev": 4.896, "bulk_modulus_gpa": 34.981, "shear_modulus_gpa": 25.384, "electronic_dielectric_constant": 2.261, "hse06_gap_between_levels_at_gamma_ev": 4.752, "failures": [], "structure_from_the_learned_potential": {"cubic_cell_side_angstrom": 11.429, "positions_angstrom": {"O": [[10.564, 3.296, 2.675], [1.746, 4.204, 7.618], [8.932, 8.571, 9.562], [5.43, 8.059, 2.062], [5.502, 10.151, 3.856], [8.83, 3.652, 4.547], [2.049, 3.739, 10.084], [2.142, 4.745, 0.971], [3.637, 8.775, 9.563], [2.819, 2.324, 6.071], [1.831, 6.99, 5.159], [7.252, 6.627, 0.866], [3.582, 8.87, 5.112], [5.818, 8.288, 10.903], [4.321, 2.148, 3.769], [4.695, 6.959, 7.989], [3.848, 4.792, 5.232], [9.124, 10.321, 2.964], [3.9, 9.893, 0.408], [8.879, 2.494, 0.793], [8.275, 11.078, 9.887], [10.783, 8.312, 7.368], [4.565, 6.156, 0.41], [2.488, 6.262, 9.201], [0.73, 3.727, 5.308], [4.289, 4.338, 2.281], [6.554, 5.571, 9.21], [11.37, 5.054, 11.072], [8.151, 3.471, 8.723], [6.797, 1.217, 8.541], [1.76, 1.295, 3.839], [6.303, 2.715, 1.871], [5.566, 10.717, 9.91], [7.064, 3.892, 11.079], [10.563, 0.805, 1.784], [6.734, 1.248, 11.226], [0.443, 1.834, 7.125], [2.996, 6.742, 2.392], [7.644, 9.248, 4.739], [9.853, 6.919, 0.676], [9.309, 1.454, 7.562], [3.078, 10.251, 2.927], [0.286, 2.703, 0.447], [3.877, 1.887, 1.239], [10.214, 8.833, 4.882], [8.657, 7.709, 2.897], [2.412, 8.207, 7.435], [5.529, 6.536, 4.494], [8.687, 5.103, 2.278], [7.369, 1.448, 4.055], [7.253, 2.581, 6.402], [1.091, 9.529, 5.635], [10.536, 5.669, 3.975], [10.862, 9.924, 9.582], [3.645, 0.081, 5.211], [4.225, 4.431, 8.612], [9.007, 5.486, 10.082], [0.201, 9.933, 2.229], [6.051, 5.106, 6.722], [6.292, 3.93, 4.415], [11.079, 7.151, 9.694], [9.577, 10.1, 0.456], [10.597, 10.814, 6.844], [10.364, 1.15, 5.03]], "Si": [[7.25, 2.587, 0.57], [7.432, 2.838, 4.815], [1.121, 4.029, 11.374], [8.633, 6.611, 1.697], [7.704, 4.601, 9.776], [10.298, 6.175, 10.731], [7.892, 2.178, 7.797], [2.643, 4.655, 8.885], [6.818, 0.338, 9.889], [4.719, 2.767, 2.303], [10.539, 1.005, 6.603], [4.759, 9.442, 10.513], [10.475, 8.441, 8.948], [3.311, 7.535, 8.585], [8.97, 8.972, 3.875], [9.631, 4.496, 3.446], [5.433, 5.06, 5.208], [2.216, 8.379, 5.861], [3.148, 1.551, 4.704], [3.993, 10.236, 4.31], [5.782, 7.242, 0.718], [10.254, 10.631, 1.822], [3.494, 5.482, 1.463], [10.973, 9.418, 6.179], [9.364, 9.995, 10.298], [1.44, 3.009, 6.58], [10.388, 2.34, 1.336], [5.379, 5.488, 8.119]], "Zn": [[0.076, 2.308, 4.138], [3.467, 6.329, 4.223], [7.132, 11.114, 4.314], [0.623, 5.59, 4.992], [3.533, 8.582, 1.929], [3.816, 0.112, 1.206], [1.246, 10.984, 3.295], [6.177, 8.199, 3.91]]}}, "structure_relaxed_by_dft": {"cubic_cell_side_angstrom": 11.396, "positions_angstrom": {"O": [[10.532, 3.289, 2.674], [1.725, 4.215, 7.603], [8.925, 8.539, 9.53], [5.386, 8.012, 2.066], [5.5, 10.158, 3.76], [8.818, 3.627, 4.585], [2.086, 3.726, 10.062], [2.109, 4.718, 0.993], [3.622, 8.763, 9.541], [2.828, 2.313, 6.088], [1.827, 6.994, 5.145], [7.218, 6.585, 0.86], [3.604, 8.852, 5.09], [5.788, 8.261, 10.883], [4.349, 2.138, 3.785], [4.66, 6.963, 7.909], [3.844, 4.769, 5.241], [9.034, 10.286, 2.969], [3.879, 9.874, 0.43], [8.854, 2.515, 0.782], [8.278, 11.05, 9.878], [10.799, 8.288, 7.346], [4.526, 6.122, 0.405], [2.482, 6.263, 9.17], [0.758, 3.732, 5.271], [4.249, 4.339, 2.318], [6.527, 5.612, 9.175], [11.335, 4.993, 11.011], [8.088, 3.511, 8.592], [6.794, 1.225, 8.539], [1.791, 1.265, 3.851], [6.278, 2.756, 1.852], [5.57, 10.678, 9.888], [7.043, 3.866, 10.985], [10.503, 0.793, 1.79], [6.726, 1.23, 11.223], [0.431, 1.849, 7.092], [2.948, 6.731, 2.391], [7.598, 9.2, 4.752], [9.827, 6.853, 0.681], [9.258, 1.486, 7.442], [3.036, 10.231, 2.938], [0.295, 2.666, 0.453], [3.845, 1.884, 1.26], [10.172, 8.806, 4.88], [8.627, 7.666, 2.892], [2.389, 8.242, 7.409], [5.509, 6.516, 4.468], [8.633, 5.06, 2.297], [7.404, 1.449, 3.952], [7.132, 2.498, 6.329], [1.094, 9.542, 5.567], [10.484, 5.66, 3.992], [10.859, 9.895, 9.57], [3.671, 0.073, 5.224], [4.225, 4.436, 8.556], [8.99, 5.464, 10.014], [0.162, 9.88, 2.334], [6.07, 5.1, 6.685], [6.29, 3.934, 4.358], [11.072, 7.121, 9.672], [9.57, 10.029, 0.48], [10.571, 10.787, 6.847], [10.419, 1.073, 4.954]], "Si": [[7.225, 2.595, 0.557], [7.4, 2.815, 4.764], [1.128, 3.987, 11.339], [8.596, 6.563, 1.695], [7.672, 4.609, 9.696], [10.278, 6.133, 10.689], [7.831, 2.179, 7.721], [2.647, 4.656, 8.857], [6.813, 0.335, 9.879], [4.701, 2.77, 2.308], [10.517, 1.003, 6.546], [4.737, 9.428, 10.504], [10.476, 8.414, 8.927], [3.292, 7.541, 8.548], [8.92, 8.922, 3.88], [9.594, 4.473, 3.462], [5.429, 5.04, 5.181], [2.226, 8.384, 5.83], [3.171, 1.544, 4.719], [4.011, 10.22, 4.283], [5.747, 7.202, 0.718], [10.211, 10.587, 1.858], [3.458, 5.465, 1.474], [10.945, 9.401, 6.161], [9.357, 9.956, 10.286], [1.446, 3.018, 6.559], [10.354, 2.326, 1.335], [5.369, 5.505, 8.064]], "Zn": [[0.129, 2.311, 4.093], [3.461, 6.307, 4.21], [7.158, 11.075, 4.192], [0.611, 5.605, 5.001], [3.488, 8.555, 1.913], [3.726, 0.096, 1.324], [1.182, 10.873, 3.503], [6.154, 8.172, 3.889]]}}, "run_times": ["melt and quench on the learned potential PET-MAD-S 1.6 (with VASP's single points, to correct its pressure), 6 runs (100 to 102 atoms): 5,535 to 7,750 s each on 4 vCPUs (AMD EPYC).", "r²SCAN+rVV10 relaxation in VASP, 6 runs (100 to 102 atoms): 490 to 3,012 s each on 16 vCPUs (AMD EPYC).", "r²SCAN response to a field in VASP, 4 runs (100 to 102 atoms): 1,137 to 1,739 s each on 16 vCPUs (AMD EPYC).", "r²SCAN response to a field in VASP (again, by damped steps, as the Born charges had missed their sum rule), 3 runs (100 to 102 atoms): 1,058 to 3,068 s each on 16 vCPUs (AMD EPYC, Intel Xeon).", "r²SCAN+rVV10 force constants in VASP, 4 runs (100 to 102 atoms): 1,369 to 2,055 s each on 16 vCPUs (AMD EPYC, Intel Xeon).", "r²SCAN+rVV10 elastic constants in VASP, 6 runs (100 to 102 atoms): 1,628 to 2,989 s each on 16 vCPUs (AMD EPYC).", "HSE06 levels in VASP, 4 runs (100 to 102 atoms): 211 to 262 s each on 16 vCPUs (AMD EPYC, Intel Xeon).", "r²SCAN optical spectrum in VASP, 4 runs (100 to 102 atoms): 420 to 949 s each on 16 vCPUs (AMD EPYC, Intel Xeon)."]}